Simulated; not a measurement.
{"material": "amorphous SiO₂/largely crystalline HfO₂ with an oxide layer of 75% Tb and 25% Sc", "family": "dipole layers between amorphous silica and largely crystalline hafnia", "design": {"dopant": "Sc", "codopant": "Tb", "share": 75}, "added_cations_1e14_per_cm2": {"Sc": 1.81, "Tb": 5.44}, "method": "Learned potentials made this structure. NEP89 quenched the two films, and PET-MAD relaxed them, and then, with every mass set to 25 u, melted the middle of the stack at 5000 K, held it at 3200 K for 4.5 ps, cooled it to 1400 K in 9 ps and then to 100 K, and relaxed it. r²SCAN in our DFT code at 500 eV (PAW, Γ point, dipole correction) then relaxed it for up to 12 steps, towards 0.12 eV/Å. Atoms tagged 0 stayed where the potentials put them, and those tagged 2 moved as one body. The undoped stacks' and crystalline oxides' values were calculated beforehand in our DFT code, with the same PAW files. A threshold shift is the vacuum step of a blank, which is the same stack with a layer of HfO₂, less this stack's. The learned potential is poor for open 4f shells, so it melted Y in place of Tb, and only the DFT relaxation tells the two apart. There Tb is trivalent, with its 4f electrons held in the core, so their levels are left out of the gap.", "check_against_measurements": "This method missed its check: for six elements, differences between mean shifts were 0.32 V off, where 0.25 was allowed and predicting no change gives 0.44. That supports a large change's direction, and not its size. The other quantities are unchecked. Measured with Sc alone, in other stacks: −0.05 V for a whole film of its oxide, with fixed charge taken out (Adachi et al., ECS Transactions 11(4), 157, 2007). No measured shift was compared for Tb.", "limits": "There is no silicon channel, gate metal or fixed charge, and the layer was put at the interface by hand. The potentials have no explicit long-range electrostatics. PET-MAD's energies favour large dipoles more than r²SCAN's do, so it probably exaggerates differences between layers. The slab's free faces can set its gap. The melt's height is fixed by an assumed volume for each oxide, which the added thickness mostly repeats.", "note": "This is one small glass. Its step scatters from glass to glass by 0.6 to 1.2 V, depending on the layer, so only the mean of many is a prediction. A state's shares are as our DFT code divides it among the atoms, and another division would give other shares.", "caution": "Some of these results are doubtful; see the notes after them.", "zero_of_the_shifts": "The blank only adds HfO₂ to HfO₂, which should shift nothing, yet its vacuum step lies 0.26 ± 0.05 V from that of the stack with no layer, for an unknown cause. So the zero of these shifts is unsure by about that much, and those from the blank were mostly more negative than the measured ones. This layer's mean shift is negative from the blank and positive from the stack with no layer, so the calculation doesn't show which way it moves a threshold.", "threshold_shift_of_all_cells_V": {"mean": -0.254, "standard_error": 0.078, "cells": 127, "mean_from_the_stack_with_no_layer": 0.014}, "r2SCAN": {"vacuum_step_hafnia_less_silica_eV": -1.03, "slab_gap_eV": 4.377, "highest_filled_state_shares": {"O": 0.95, "Si": 0.04, "Hf": 0.0, "Sc": 0.0, "Tb": 0.01}, "lowest_empty_state_shares": {"O": 0.4, "Si": 0.0, "Hf": 0.59, "Sc": 0.0, "Tb": 0.01}, "threshold_shift_V": -0.236, "largest_force_left_eV_per_angstrom": 0.68, "dopants": {"Sc": {"effective_coordination_number": 3.85, "oxygen_bond_angstrom": 2.01, "share_of_its_oxygens_on_Si": 0.5, "share_of_its_oxygens_on_Hf": 0.62}, "Tb": {"effective_coordination_number": 5.32, "oxygen_bond_angstrom": 2.29, "share_of_its_oxygens_on_Si": 0.69, "share_of_its_oxygens_on_Hf": 0.42}}, "Si_O_Si_bridges": 38, "oxygens_on_one_Si": 21, "O_O_bonds": 0}, "structure_from_the_learned_potentials": {"cell_angstrom": [10.5, 10.5, 29.0], "elements": "O O Si O O O O O O Si Si O Si Si Si O O O Si O O O Si O O O Si Si O O Si O O O Si O Si O O Si O O O O O Si O Si O Si Si O O Si Si Si O O O O O Si O O O O Si Si O O O O Hf O O Hf Hf O O Hf O O O Hf O O O O O O O O O Hf O O O Hf Hf O O Hf O Hf O O Hf O Hf O Hf O O O Hf O Hf Hf O O O O O Hf Hf O Hf Hf Hf Hf O O O O O O Hf O O O O Hf O O O O Sc Sc Tb O O O O Tb Tb O Tb O O O Tb O Tb O", "tags": "01111011100000101111101111100001011011100010001001100011011011101101010121122121111122211211222211222111122221212111122222112112111111221122222211111111111111111111", "positions_angstrom": [[4.499, 5.243, 8.01], [1.816, 2.441, 9.771], [4.185, 3.438, 15.927], [4.6, 2.398, 14.714], [8.975, 1.027, 12.56], [5.368, 9.921, 7.84], [1.229, 5.11, 12.536], [4.708, 4.895, 15.436], [9.989, 6.176, 10.612], [0.792, 3.009, 8.661], [7.914, 2.068, 6.386], [8.447, 5.785, 8.52], [2.76, 0.124, 5.646], [0.438, 2.083, 5.876], [10.29, 7.596, 11.395], [2.792, 8.955, 5.233], [10.447, 5.399, 14.965], [10.405, 2.374, 14.433], [0.741, 6.056, 13.734], [5.994, 2.28, 19.689], [9.099, 8.637, 11.203], [0.823, 3.657, 5.491], [6.586, 7.116, 13.912], [5.885, 0.866, 9.891], [7.184, 2.506, 15.064], [3.633, 6.115, 12.55], [2.306, 2.158, 11.31], [3.788, 9.513, 8.034], [1.086, 4.467, 7.942], [6.609, 2.054, 5.381], [2.963, 7.455, 6.063], [4.757, 7.194, 9.853], [4.731, 3.863, 5.756], [9.104, 4.956, 20.094], [4.434, 5.666, 9.595], [4.02, 1.155, 5.228], [2.736, 5.027, 11.827], [9.061, 8.905, 16.292], [7.067, 8.643, 13.57], [8.201, 5.135, 7.063], [9.337, 1.757, 5.633], [6.716, 5.608, 6.494], [3.573, 1.144, 11.329], [8.079, 3.522, 7.09], [2.84, 0.066, 7.265], [6.01, 0.874, 8.256], [5.33, 3.24, 17.152], [5.057, 2.26, 5.914], [9.622, 5.495, 6.292], [9.114, 5.021, 9.878], [6.525, 4.767, 11.708], [3.342, 8.028, 7.54], [1.396, 0.926, 5.186], [5.08, 5.308, 6.481], [4.593, 0.128, 10.655], [5.573, 3.637, 18.859], [7.493, 1.018, 7.577], [3.607, 9.761, 9.643], [1.3, 8.065, 11.169], [1.676, 6.366, 6.08], [2.896, 5.371, 10.212], [6.074, 2.355, 13.885], [9.927, 3.605, 9.489], [4.261, 6.503, 5.683], [5.225, 9.564, 11.675], [6.244, 3.534, 12.77], [0.707, 5.04, 6.43], [10.397, 1.252, 13.25], [0.707, 1.94, 7.458], [3.003, 3.445, 11.981], [5.08, 1.998, 7.527], [7.559, 6.35, 14.991], [9.13, 4.718, 22.275], [5.577, 10.304, 20.056], [8.122, 6.86, 17.759], [3.878, 2.132, 23.381], [7.378, 2.133, 23.383], [3.753, 0.036, 18.178], [5.627, 6.081, 23.756], [2.071, 9.066, 18.266], [2.122, 10.261, 20.117], [3.907, 7.942, 17.892], [0.411, 7.64, 17.974], [9.265, 8.832, 18.414], [0.374, 8.855, 21.999], [9.131, 3.276, 23.805], [3.878, 8.854, 21.996], [9.036, 4.126, 16.566], [2.606, 3.388, 16.388], [3.882, 6.133, 21.797], [3.068, 9.263, 13.364], [2.161, 7.599, 19.773], [7.372, 8.853, 21.998], [9.123, 9.967, 22.282], [7.376, 6.134, 21.797], [9.124, 0.833, 23.755], [2.127, 5.058, 20.171], [0.412, 6.387, 19.671], [5.626, 9.971, 22.285], [7.382, 3.604, 21.989], [2.127, 3.274, 23.799], [0.38, 1.077, 19.668], [3.963, 3.163, 19.044], [1.479, 8.898, 14.358], [9.127, 7.49, 19.963], [0.378, 6.135, 21.796], [5.631, 4.721, 22.274], [5.627, 0.836, 23.762], [0.375, 7.378, 23.385], [9.19, 10.167, 20.129], [3.876, 7.379, 23.385], [1.917, 6.849, 14.547], [9.122, 8.522, 23.81], [5.456, 4.948, 20.018], [9.173, 3.582, 18.51], [6.528, 6.153, 12.593], [7.433, 6.256, 19.588], [0.376, 2.131, 23.379], [2.126, 6.079, 23.752], [3.88, 3.603, 21.987], [2.126, 0.832, 23.752], [0.374, 0.884, 21.796], [6.226, 0.849, 13.347], [7.55, 0.943, 19.64], [7.373, 7.378, 23.386], [7.436, 9.84, 18.274], [2.094, 3.803, 18.506], [2.126, 9.966, 22.28], [5.412, 9.299, 18.214], [3.865, 6.485, 19.573], [5.798, 7.495, 19.42], [7.085, 4.412, 18.402], [1.997, 2.256, 19.89], [5.166, 7.482, 14.668], [3.884, 0.884, 21.798], [2.126, 8.522, 23.808], [3.847, 1.25, 19.783], [9.188, 2.212, 20.039], [7.374, 0.884, 21.799], [0.378, 3.604, 21.985], [5.623, 8.525, 23.814], [2.13, 4.718, 22.274], [9.127, 6.081, 23.754], [5.629, 3.278, 23.8], [5.811, 9.976, 16.281], [1.085, 1.59, 12.17], [9.165, 6.916, 16.087], [0.304, 3.539, 15.843], [7.785, 0.417, 16.154], [10.357, 7.317, 13.141], [0.388, 4.968, 18.232], [2.23, 8.95, 16.168], [0.346, 10.205, 18.167], [5.037, 9.696, 14.177], [7.653, 10.0, 11.922], [0.271, 10.371, 14.034], [3.578, 6.692, 15.989], [8.049, 1.808, 17.822], [7.961, 4.589, 10.958], [0.397, 2.521, 17.919], [3.434, 7.942, 11.383], [5.43, 4.719, 10.513], [6.996, 4.426, 16.076], [3.362, 5.469, 17.937]]}, "structure_after_r2SCAN": {"cell_angstrom": [10.5, 10.5, 29.0], "elements": "O O Si O O O O O O Si Si O Si Si Si O O O Si O O O Si O O O Si Si O O Si O O O Si O Si O O Si O O O O O Si O Si O Si Si O O Si Si Si O O O O O Si O O O O Si Si O O O O Hf O O Hf Hf O O Hf O O O Hf O O O O O O O O O Hf O O O Hf Hf O O Hf O Hf O O Hf O Hf O Hf O O O Hf O Hf Hf O O O O O Hf Hf O Hf Hf Hf Hf O O O O O O Hf O O O O Hf O O O O Sc Sc Tb O O O O Tb Tb O Tb O O O Tb O Tb O", "tags": "01111011100000101111101111100001011011100010001001100011011011101101010121122121111122211211222211222111122221212111122222112112111111221122222211111111111111111111", "positions_angstrom": [[4.499, 5.243, 8.01], [1.865, 2.474, 9.729], [4.473, 3.5, 15.47], [4.862, 2.364, 14.337], [9.015, 1.105, 12.204], [5.368, 9.921, 7.84], [1.241, 5.232, 12.285], [4.96, 4.95, 14.958], [10.186, 6.216, 10.322], [0.792, 3.009, 8.661], [7.914, 2.068, 6.386], [8.447, 5.785, 8.52], [2.76, 0.124, 5.646], [0.438, 2.083, 5.876], [10.258, 7.601, 11.2], [2.792, 8.955, 5.233], [10.966, 5.636, 14.826], [10.566, 2.79, 13.771], [0.815, 6.305, 13.378], [6.391, 2.264, 19.106], [9.124, 8.644, 10.85], [0.823, 3.657, 5.491], [6.726, 7.398, 13.566], [5.977, 0.771, 9.879], [7.467, 2.294, 14.596], [3.698, 5.917, 12.631], [2.353, 2.084, 11.23], [3.788, 9.513, 8.034], [1.086, 4.467, 7.942], [6.609, 2.054, 5.381], [2.963, 7.455, 6.063], [4.626, 7.196, 9.914], [4.731, 3.863, 5.756], [9.487, 4.943, 19.549], [4.458, 5.658, 9.586], [4.02, 1.155, 5.228], [2.775, 4.913, 11.807], [9.652, 8.843, 15.749], [7.32, 8.896, 13.329], [8.201, 5.135, 7.063], [9.337, 1.757, 5.633], [6.716, 5.608, 6.494], [3.738, 1.261, 11.174], [8.079, 3.522, 7.09], [2.84, 0.066, 7.265], [6.01, 0.874, 8.256], [5.671, 3.291, 16.628], [5.057, 2.26, 5.914], [9.622, 5.495, 6.292], [9.223, 5.042, 9.795], [6.678, 4.972, 11.568], [3.342, 8.028, 7.54], [1.396, 0.926, 5.186], [5.08, 5.308, 6.481], [4.625, 0.08, 10.613], [5.964, 3.645, 18.319], [7.493, 1.018, 7.577], [3.589, 9.76, 9.634], [1.274, 8.11, 11.252], [1.676, 6.366, 6.08], [2.996, 5.18, 10.213], [6.309, 2.384, 13.469], [9.933, 3.568, 9.464], [4.261, 6.503, 5.683], [5.209, 9.466, 11.603], [6.489, 3.846, 12.762], [0.707, 5.04, 6.43], [10.387, 1.413, 12.95], [0.707, 1.94, 7.458], [2.865, 3.336, 12.108], [5.08, 1.998, 7.527], [7.589, 6.51, 14.645], [9.538, 4.715, 21.725], [6.011, 10.288, 19.506], [8.575, 6.909, 17.281], [4.287, 2.128, 22.83], [7.787, 2.129, 22.832], [4.188, 0.054, 17.67], [6.036, 6.077, 23.205], [2.505, 9.092, 17.863], [2.54, 10.277, 19.595], [4.271, 7.94, 17.328], [0.913, 7.663, 17.541], [9.713, 8.793, 17.926], [0.783, 8.851, 21.449], [9.539, 3.272, 23.254], [4.286, 8.85, 21.446], [9.351, 4.103, 16.002], [2.899, 3.401, 15.883], [4.291, 6.129, 21.246], [3.006, 9.777, 13.116], [2.619, 7.59, 19.332], [7.781, 8.849, 21.447], [9.531, 9.963, 21.732], [7.785, 6.13, 21.246], [9.532, 0.829, 23.204], [2.52, 5.047, 19.63], [0.838, 6.372, 19.145], [6.034, 9.967, 21.735], [7.791, 3.6, 21.438], [2.536, 3.27, 23.248], [0.759, 1.099, 19.125], [4.348, 3.193, 18.523], [1.511, 9.36, 14.236], [9.556, 7.48, 19.476], [0.787, 6.131, 21.245], [6.039, 4.717, 21.723], [6.035, 0.832, 23.211], [0.783, 7.374, 22.835], [9.598, 10.163, 19.592], [4.285, 7.375, 22.835], [1.957, 7.381, 13.896], [9.531, 8.518, 23.259], [5.867, 4.941, 19.468], [9.524, 3.567, 17.968], [6.629, 6.459, 12.236], [7.842, 6.254, 19.056], [0.785, 2.127, 22.829], [2.534, 6.075, 23.201], [4.289, 3.599, 21.436], [2.535, 0.828, 23.202], [0.783, 0.88, 21.245], [6.216, 1.028, 12.642], [7.95, 0.903, 19.068], [7.781, 7.374, 22.836], [7.887, 9.767, 17.716], [2.454, 3.793, 17.995], [2.534, 9.962, 21.73], [5.822, 9.276, 17.664], [4.264, 6.474, 18.994], [6.197, 7.472, 18.85], [7.467, 4.416, 17.824], [2.399, 2.242, 19.35], [5.209, 7.765, 14.122], [4.292, 0.88, 21.248], [2.534, 8.518, 23.258], [4.282, 1.272, 19.246], [9.562, 2.214, 19.5], [7.782, 0.88, 21.248], [0.787, 3.6, 21.434], [6.032, 8.521, 23.264], [2.538, 4.714, 21.723], [9.535, 6.077, 23.203], [6.037, 3.274, 23.25], [6.226, 10.019, 15.81], [1.18, 1.271, 11.951], [9.39, 6.938, 15.509], [0.658, 3.634, 15.359], [8.314, 0.309, 15.574], [10.008, 7.136, 12.85], [0.747, 4.947, 17.696], [2.62, 9.242, 15.785], [0.754, 10.214, 17.661], [5.052, 10.066, 13.916], [7.692, 10.091, 11.483], [0.034, 10.747, 14.108], [3.718, 6.706, 15.341], [8.471, 1.757, 17.276], [8.136, 4.694, 10.943], [0.756, 2.518, 17.384], [3.419, 7.916, 11.58], [5.587, 4.761, 10.4], [7.316, 4.364, 15.458], [3.663, 5.483, 17.371]]}, "notes_on_the_results": {"known_limit": "Where our DFT code holds a lanthanide's 4f shell in the core, it uses pslibrary's PAW files with an added f projector. That projector was set by agreement with VASP, so a repeat in VASP isn't wholly independent. "}, "run_times": ["melt and quench of 2 cells with the learned potential PET-MAD, 64 runs (164 atoms): 1,965 to 4,419 s each on 4 vCPUs (AMD EPYC, Intel Xeon).", "r²SCAN relaxation in our DFT code, 128 runs (164 atoms): 109 to 863 s each on 16 vCPUs (AMD EPYC, Intel Xeon).", "HSE06 single point in our DFT code, 4 runs (164 atoms): 542 to 845 s each on 16 vCPUs (AMD EPYC, Intel Xeon)."]}